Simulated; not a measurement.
{"formula": "Cs4BaP6O18", "space_group": "P31c", "property": "orbital make-up of the electronic states", "method": {"name": "r²SCAN, with Löwdin's projections of the states", "program": "our DFT code", "known_error": "In our tests on 61 crystals, our DFT code and VASP agreed within 0.05 eV on a centre and 1 point on a share nine times in ten, but another choice of orbitals often changes a share by 10 to 60% of itself, and typically moves a centre by 0.1 eV, or by 0.3 for an early metal's d and 0.7 for a metal's p."}, "notes": ["Our DFT code projects the states on free atoms' orbitals, made orthogonal by Löwdin's method, and our own script averages over energy, so counts and shares are approximate.", "A shell's centre is the mean energy of the middle 80% of its filled states, over all its element's atoms, and its marks are the means around their 10% and 90% points. Its count includes its share of the bonds, so a formally empty shell has one too.", "What a shell has below the lowest energy that is counted, as in the 2s bands of N, O and F, is left out, so its count can be short.", "Energies are from the valence-band top, and states are counted down to −12 eV, or −17 for Cs 5p and Ba 5p. A shell may have gaps between its marks, so its centre is a mean and needn't be a level. Weight in a distant band can pull a mark far out, and the centre too.", "The shares of the highest filled and the lowest empty state are means over any states that are degenerate with them. Those within 0.3 eV can differ, since a flatter band nearby can outweigh that state.", "The empty d shell of Ba is projected on for the shares, and not for the counts.", "The empty d shell of Cs isn't projected on, so the other atoms' shares take in part of that weight.", "The d shell of Ba is wide enough to take in part of the neighbours' states, so its weight in the filled states can be too high.", "These states are calculated without spin–orbit coupling, which would split Ba 5p and Cs 5p.", "The remaining notes are on the crystal's structure and ground state.", "The gap in r²SCAN is typically 20 to 30% too narrow, by our tests."], "caution": "Some of these results are doubtful; see the notes after them.", "structure": {"cell": {"a": 11.588, "c": 9.12}, "sites": [["Cs", "2b", "1/3", "2/3", 0], ["Cs", "6c", 0.0075, 0.2368, 0.2396], ["Ba", "2b", "1/3", "2/3", 0.491], ["P", "6c", 0.0049, 0.5501, 0.7591], ["P", "6c", 0.0249, 0.7161, 0.5067], ["O", "6c", 0.0191, 0.6769, 0.1707], ["O", "6c", 0.0438, 0.8363, 0.9762], ["O", "6c", 0.0469, 0.6233, 0.9169], ["O", "6c", 0.1242, 0.5474, 0.7038], ["O", "6c", 0.1253, 0.5494, 0.2696], ["O", "6c", 0.1718, 0.7815, 0.4889]], "relaxed_in": "r²SCAN", "starting_structure": "a calculated one from the Materials Project"}, "values": {"filled_shells": {"Cs 5p": {"electrons_per_atom": 6.0, "centre_eV": -5.63, "lower_mark_eV": -6.0, "upper_mark_eV": -4.6}, "Ba 5p": {"electrons_per_atom": 6.0, "centre_eV": -9.32, "lower_mark_eV": -9.5, "upper_mark_eV": -8.0}, "P 3p": {"electrons_per_atom": 1.2, "centre_eV": -5.13, "lower_mark_eV": -9.6, "upper_mark_eV": -1.4}, "O 2p": {"electrons_per_atom": 5.0, "centre_eV": -2.4, "lower_mark_eV": -6.7, "upper_mark_eV": -0.2}}, "shares_within_0.3_eV_of_the_valence_band_top_percent": {"O 2p": 96, "P 3p": 1, "Ba 5d": 1, "the rest": 3}, "shares_within_0.3_eV_of_the_conduction_band_bottom_percent": {"O 2p": 3, "the rest": 97}, "shares_of_the_highest_filled_state_percent": {"O 2p": 96, "P 3p": 1, "Ba 5d": 1, "the rest": 3}, "shares_of_the_lowest_empty_state_percent": {"O 2p": 1, "the rest": 98}}, "ground_state": {"method": "r²SCAN", "program": "our DFT code", "energy_above_hull_meV_per_atom": 0, "magnetic_order": "none"}, "notes_on_the_results": {"notes": ["The highest energy at which Cs 5p holds most of the states is −5.36 eV, with no empty range between that and the next filled states. The highest energy at which Ba 5p holds most of the states is −9.21 eV, with no empty range between that and the next filled states.", "The rest of the states lies in shells that aren't named, such as most elements' outer s, or in no orbital, as between the atoms. At the conduction-band bottom it is so large that the named shells are a poor description. Most metals' empty p shells aren't projected on, so their neighbours' counts and shares take in part of that weight."]}, "run_times": {"this_property": ["Our DFT code, r²SCAN single point with density of states, 2 runs (58 atoms, 3×3×3 k-mesh, 6×6×6 k-mesh for the density of states): 4.4 to 5.8 min each on 16 vCPUs (AMD EPYC).", "Of these, the runs added for the analysis of the shells (methods run: r²SCAN) used 70 vCPU-minutes.", "Of these, the runs added for the analysis of the band edges (methods run: r²SCAN) used 92 vCPU-minutes.", "A calculation may also rest on runs that weren't added for it."]}}